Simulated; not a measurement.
{"formula": "LiCe2AgO2Te2", "space_group": "P-4m2", "property": "band gap", "method": {"name": "HSE06, without phonons or spin–orbit coupling", "program": "dft", "known_error": "We have no test on such magnets, and in our tests on 44 magnetic insulators of 3d metals HSE06 missed the measured gap by 0.7 eV on average."}, "notes": ["Spin–orbit coupling, which is left out, splits a partly filled f shell, and may change this gap markedly.", "The remaining notes are on the crystal's structure and ground state.", "r²SCAN leaves the 4f electron of trivalent Ce at the Fermi level, which can make an insulator a metal. A partly filled 4f shell has several states in r²SCAN, and a calculation can end in one that is up to 0.1 eV per atom above the lowest.", "r²SCAN can choose the wrong magnetic order, or give one to a crystal that really has none."], "caution": "The crystal's structure or ground state is in some doubt; see the notes after the results.", "structure": {"cell": {"a": 4.201, "c": 9.769}, "sites": [["Li", "1a", 0, 0, 0], ["Ag", "1b", 0.5, 0.5, 0], ["Ce", "2g", 0, 0.5, 0.3838], ["O", "1c", 0.5, 0.5, 0.5], ["O", "1d", 0, 0, 0.5], ["Te", "2g", 0, 0.5, 0.8076]], "relaxed_in": "r²SCAN", "starting_structure": "a calculated one from the Open Quantum Materials Database"}, "values": {"band_gap_eV": 2.55, "gap_type": null, "least_direct_gap_eV": null, "band_gap_with_spin_orbit_eV": null}, "ground_state": {"method": "r²SCAN", "program": "dft", "energy_above_hull_meV_per_atom": 4, "band_gap_eV": 0.65, "band_gap_with_spin_orbit_eV": 0.61, "magnetic_order": "ferromagnetic", "kind_of_order_is_decided_in_this_method": false}, "notes_on_the_results": {"notes": ["Whether the gap is direct is left open, since the calculated cell, of 32 atoms, is nearly 4 copies of a smaller one, whose bands it folds together.", "HSE06 with spin–orbit coupling isn't set up here for magnets. The change that the coupling makes in r²SCAN would leave a gap of 2.51 eV, but what it does to this partly filled shell there needn't hold in HSE06.", "The remaining notes are on the crystal's structure and ground state.", "The magnetic order is undecided, since no other order was obtained on this structure.", "A distortion to a lower symmetry shifts atoms by up to 0.01 Å, which is averaged out in the structure that is given."]}, "run_times": {"this_property": ["HSE06 single point with band energies, with its SCF unconverged, 2 runs (32 atoms, 8 k-points, bands at 3 k-points, spin-polarised): 99 s to 5.8 min each on 32 vCPUs.", "PBEsol+U single point, 2 runs (32 atoms, 4 k-points, spin-polarised): 56 s to 24 min each on 4 vCPUs (Intel Xeon).", "PBEsol+U search for the lowest filling of the orbitals (32 atoms, 4 k-points, spin-polarised, light settings): 4.5 min on 16 vCPUs (AMD EPYC).", "HSE06 single point with band energies (32 atoms, 8 k-points, bands at 3 k-points, spin-polarised): 7.6 min on 32 vCPUs (Intel Xeon).", "Together these used 11 vCPU-hours."]}}